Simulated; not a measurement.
{"formula": "CaAlO(BO3)", "space_group": "Ccc2", "property": "second-order optical susceptibility", "method": {"name": "r²SCAN perturbation theory to third order, for the electrons at low frequency with the ions held", "program": "The DFT code, with our own scripts for the figures over directions", "known_error": "In our tests on 17 crystals with gaps over 1.5 eV in r²SCAN, a main entry was typically 15% from the one measured with infrared light and at worst 3 times it, in NaNO₂, and small entries were far rougher."}, "notes": ["The response has local fields but no excitons, and keeps r²SCAN's own gap, which is about 5.5 eV on its k-mesh, though a mesh can miss the band edges.", "d is half of χ⁽²⁾, in Voigt's notation with x, y and z along a, b and c. Symmetry, and Kleinman's at low frequency, gives the entries that aren't listed, and all change sign in the inverted crystal.", "A powder's d is Kurtz and Perry's root mean square over orientations, which ignores phase matching. The largest d is a size, without its sign.", "Miller's ratio is the powder's d over the cube of the mean linear susceptibility.", "The remaining notes are on the crystal's structure and ground state.", "The gap in r²SCAN is typically 20 to 30% too narrow, by our tests."], "structure": {"cell": {"a": 8.259, "b": 15.232, "c": 5.751}, "sites": [["Ca", "8d", 0.1426, 0.093, 0], ["Al", "8d", 0.0136, 0.294, 0.2713], ["B", "8d", 0.2368, 0.39, 0.5342], ["O", "8d", 0.0316, 0.2332, 0.018], ["O", "8d", 0.131, 0.0579, 0.5632], ["O", "8d", 0.1511, 0.3671, 0.7316], ["O", "8d", 0.1881, 0.3611, 0.3169]], "relaxed_in": "r²SCAN", "starting_structure": "a measured one from the Crystallography Open Database"}, "values": {"powder_d_pm_per_V": 0.35, "largest_d_with_pump_and_harmonic_polarised_alike_pm_per_V": 0.58, "light_polarised_for_that_d": "along c", "d_pm_per_V": {"d33": -0.58, "d31": 0.4, "d32": 0.25}, "refractive_indices_for_light_polarised": {"along a": 1.595, "along b": 1.576, "along c": 1.621}, "miller_ratio_pm_per_V": 0.093}, "ground_state": {"method": "r²SCAN", "program": "dft", "energy_above_hull_meV_per_atom": 10, "magnetic_order": "none"}, "run_times": {"this_property": ["r²SCAN DFPT Raman tensors and χ⁽²⁾ with their ground state (28 atoms, 12 k-points, 36-point k-mesh for the density and further k-points of its own for the field's response): 48 s on 16 vCPUs (AMD EPYC)."]}}